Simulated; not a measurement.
{"formula": "In2O3", "space_group": "R-3c", "property": "point defect", "of": {"defect": "F on O's site"}, "method": {"name": "HSE06 supercell at one k-point, with the atoms held where r²SCAN left them after a search in PBEsol, and corrected for its size", "program": "VASP 6.6.1, with our DFT code for the band gap and the permittivities, and pydefect 0.10.1 for the correction", "known_error": "Twenty donors' levels were 0.13 eV from measured ones on average, but the eight deeper than 0.1 eV were 0.3 off and the worst 1.2."}, "notes": ["Charges from +1 to −1 were calculated, in a supercell of 60 atoms whose images lie 9.7 Å apart. There, at one mean-value k-point, away from Γ, VASP relaxed eight defect structures with PBEsol, and then, with r²SCAN, the best at each charge that the defect held. A relaxation stops, often at its first step in the second functional, once it is predicted to gain under 4 meV more in the first or 8 meV in the second, and that gain is counted. One that runs out of steps may have up to 50 meV left. The size correction (after Kumagai and Oba) uses a static permittivity of 11.1 to 14.0 by axis.", "Only the nearest neighbours are listed, so longer bonds may be left out.", "The remaining notes are on the crystal's structure and ground state.", "The measured crystal that matches it was made under high pressure, and may be only metastable at normal pressure.", "A real form can lie above another if it is made at high pressure or temperature. DFT can also misrank two forms, as r²SCAN puts rutile above anatase, and hcp Co above bcc.", "The gap of an oxide of Zn, Cd, In or tetravalent Sn in r²SCAN is often half the real one."], "caution": "Some of these results are doubtful; see the notes after them.", "structure": {"cell": {"a": 5.508, "c": 14.561}, "sites": [["In", "12c", 0, 0, 0.143], ["O", "18e", 0.2966, 0, 0.25]], "relaxed_in": "r²SCAN", "starting_structure": "a measured one from the Crystallography Open Database"}, "values": {"host_band_gap_eV": 2.74, "stable_charges": [1, 0], "transition_levels": [{"charges": "+1/0", "above_valence_band_eV": 2.72, "below_conduction_band_eV": 0.02, "kind": "shallow donor"}]}, "ground_state": {"method": "r²SCAN", "program": "our DFT code", "energy_above_hull_meV_per_atom": 21, "magnetic_order": "none"}, "notes_on_the_results": {"notes": ["VASP then ran HSE06 on two of the defect's structures and on the perfect cell, with the atoms held. Those are the states that were stable in r²SCAN or might become so, and the hybrid hasn't tested any other charge. The valence-band top is the perfect cell's highest level, moved by r²SCAN's step from its k-point to the true top, and the gap of 2.7 eV is HSE06's by our DFT code.", "As the Fermi level rises through the gap, the defect's charge goes from +1 to 0. (+1/0) is shallow: no deeper state of its electron was found, and a hydrogen-like model with a calculated band mass of 0.2 free-electron masses binds it by roughly 0.018 eV. No negative state was found to be stable in the gap.", "Counting from the valence-band top, the study from r²SCAN's energies, in the same gap, has (+1/0) shallow, about 0.018 eV from the conduction-band bottom by a hydrogen-like model.", "At a charge of +1, it has 4 In at 2.23 to 2.42 Å, where O had 4 In at 2.13 to 2.26 Å.", "In HSE06 some of the charge is in a band at a charge of 0, so that state is left out.", "At a charge of −1 the extra electrons spread widely from each of the search's usual starting structures that settled in PBEsol, whose conduction band lies too low. So four distorted starting structures were relaxed again at a k-point where that band lies 1.04 eV higher. None gave a settled structure with those electrons localised in the gap. A DX centre isn't ruled out.", "These further numbers aren't settled. A state at a charge of 0 isn't counted, since some of the charge is in a band. If it is counted, then by HSE06's own states, at +1 and 0, (+1/0) lies 1.02 eV inside the conduction band. The energy of so spread an electron depends on the cell. At its one k-point, the perfect crystal's lowest empty level lies 1.41 eV above the conduction-band bottom, and the electron gains up to 0.17 eV by exchange with itself.", "A shallow level's depth isn't the hybrid's own, since the model takes its mass and permittivity from the study in r²SCAN. HSE06 often makes so wide a gap too narrow, by a few tenths of an eV or, in the widest, by over 2 eV, so levels may lie further from one edge or both than is given, and one just inside the true gap may be missed.", "The remaining notes are on the crystal's structure and ground state.", "The crystal lies 21 meV per atom above another structure of this formula, a measured one (COD 2310009) in space group Ia-3."]}, "run_times": {"this_property": ["Our DFT code, r²SCAN single point (10 atoms, 4×4×4 k-mesh): 6 s on 4 vCPUs (Intel Xeon Platinum 8488C).", "Our DFT code, HSE06 single point with band energies, 2 runs (10 atoms, 4×4×4 k-mesh, bands at 1 k-point): 9 to 13 s each on 16 vCPUs (AMD EPYC).", "Our DFT code, r²SCAN single point with band energies (10 atoms, 196 k-points, bands at 4 k-points): 11 s on 4 vCPUs (Intel Xeon).", "Our DFT code, r²SCAN DFPT Γ-point phonons, permittivity and Born charges with their ground state (10 atoms, 5×5×5 k-mesh, further k-points of its own for the field's response): 52 s on 4 vCPUs (Intel Xeon 6975P-C).", "pydefect, finite-size charge corrections, 8 runs: 2 s each on 4 vCPUs, summing to 16 s.", "Its runs, timed or not, include those on the perfect crystal, and the semilocal search for the defect's structures."]}}